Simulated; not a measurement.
{"formula": "RbLiCuBr4", "space_group": "P-1", "property": "refractive index and optical absorption", "method": {"name": "r²SCAN+rVV10 by independent particles, moved to HSE06's gap, without excitons, local fields, phonons or spin–orbit coupling", "program": "dft", "known_error": "We have no test on magnets, and in our tests on 54 other crystals with direct gaps over 1.2 eV, it missed the refractive index measured below the gap by 3% on average."}, "notes": ["The onsets share the error of HSE06's gap. In our tests on 44 magnetic insulators of 3d metals, HSE06 missed the measured gap, mostly an edge of absorption, by 0.7 eV on average, and was usually too wide.", "Coordinates of k are in the reciprocal axes of the conventional cell.", "The remaining notes are on the crystal's structure and ground state.", "Without a U, the gap in r²SCAN+rVV10 of a compound with moments on an open d shell can be several times too narrow.", "r²SCAN+rVV10 can choose the wrong magnetic order, or give one to a crystal that really has none."], "caution": "Some of these results are doubtful; see the notes after them.", "values": {"refractive_index_at_long_wavelengths": 1.88, "electronic_permittivity": 3.54, "refractive_index_at_589_nm": 2.34, "refractive_index_at_589_nm_by_polarisation": {"at 35° from c": 2.18, "at 35° from a": 2.31, "at 39° from b": 2.52}, "birefringence_at_long_wavelengths": 0.129, "birefringence_at_589_nm": 0.331, "abbe_number": null, "onset_of_direct_absorption_at_1_per_μm_eV": 2.11, "onset_above_band_gap_eV": 0.04, "onset_of_direct_absorption_at_10_per_μm_eV": 2.21, "direct_absorption_at_589_nm_per_μm": 0, "efficiency_of_an_ideal_solar_cell_0.5_μm_thick_by_direct_absorption_percent": 19.9}, "structure": {"cell": {"a": 6.553, "b": 7.668, "c": 8.768, "alpha": 105.85, "beta": 104.33, "gamma": 95.05}, "sites": [["Rb", "2i", 0.1999, 0.1829, 0.36], ["Li", "2i", 0.2066, 0.359, 0.8662], ["Cu", "2i", 0.3402, 0.6923, 0.2203], ["Br", "2i", 0.0791, 0.7793, 0.0277], ["Br", "2i", 0.1184, 0.6324, 0.3837], ["Br", "2i", 0.3645, 0.0738, 0.7313], ["Br", "2i", 0.4845, 0.5683, 0.801]], "relaxed_in": "r²SCAN+rVV10", "starting_structure": "a calculated one from the Alexandria database"}, "ground_state": {"method": "r²SCAN+rVV10", "program": "dft", "energy_above_hull_meV_per_atom": 50, "magnetic_order": "antiferromagnetic"}, "notes_on_the_results": {"notes": ["Every transition is moved up by 1.32 eV, which makes the least direct gap 2.11 eV, as in HSE06. The band gap in HSE06 is 2.07 eV, and without phonons nothing is absorbed between the two.", "The transition across r²SCAN+rVV10's least direct gap, at a point near k = (−0.02, 0.15, 0.25), is weak: its Kane energy 2|p|²/m is 0.03 eV, as a mean over polarisations. No transition at that point up to 3.0 eV higher has a mean Kane energy of 1 eV.", "The polarisations' onsets lie close together: their spread, from where one reaches 1 per μm to where all do, is 0.02 eV.", "Up to 9 eV, the mean ε₂, smoothed by 0.1 eV, has peaks of 1.9 at 2.3 eV, 0.61 at 4.0 eV, 1.6 at 4.8 eV and 0.88 at 5.9 eV.", "The mean index doesn't rise from 656 nm to 486, where it is 2.07 and 1.91, so it has no Abbe number.", "Sunlight (AM1.5G) offers 13.1 mA/cm² above the band gap of 2.07 eV, of which a film 500 nm thick on a mirror, with no reflection at its front, absorbs 12.2. With only the radiative loss of a perfect absorber with that gap, a film's efficiency would be 19.9%. That is as uncertain as the absorption near the edge.", "The shift exceeds the gap that it corrects, so the strength of the absorption near the edge is uncertain. Where that absorption is strong, the index is uncertain too, even at long wavelengths. In a magnet one shift for all transitions is crude, and those within an ion's own shell, which colour many such crystals, are missing.", "The remaining notes are on the crystal's structure and ground state.", "The crystal's relaxation began in space group P2_1/m with 14 atoms in the primitive cell, and didn't keep that symmetry.", "The pattern of the opposed spins is in doubt, since the order that was lowest in rougher runs seems to lack a change of structure by which the ground state gained."]}, "run_times": {"this_property": ["HSE06 single point with band energies (14 atoms, 24 k-points, bands at 8 k-points, spin-polarised): 41 s on 16 vCPUs (AMD EPYC).", "r²SCAN+rVV10 single point with independent-particle optics (14 atoms, 112 k-points, 131 bands, k·p interpolation between the k-points, spin-polarised): 60 s on 16 vCPUs (AMD EPYC).", "r²SCAN+rVV10 single point with independent-particle optics (14 atoms, 112 k-points, 1 k-point for the optics, 23 empty bands, spin-polarised): 57 s on 16 vCPUs (AMD EPYC).", "Together these used 42 vCPU-minutes."]}}